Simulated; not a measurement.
{"formula": "Cu2C4N2H3SCl", "space_group": "P-1", "property": "Bader charges", "method": {"name": "r²SCAN+rVV10, with Bader's analysis of the density", "program": "our DFT code", "known_error": "In our tests on over 100 crystals, our DFT code's and VASP's mean charges of an element differed by 0.01 e in the median, and by about 0.3 e at most, in perchlorates, where our DFT code's match a calculation with all the electrons."}, "notes": ["Sites are numbered by element in the order of the structure's list, and are given only where an element's atoms differ by 0.05 e or more.", "A Bader charge is not an oxidation state: in a salt it's usually smaller, and in an alloy it also counts how the atoms share the space.", "Our own script averages the atoms' charges, and gives any maximum of the density on a bond between two like atoms of a non-metal or metalloid to those atoms.", "The remaining notes are on the crystal's structure and ground state.", "r²SCAN binds monovalent Cu in halides too weakly against divalent Cu and the metal, by 0.3 to 0.5 eV for each Cu atom in our tests against measurement. So it makes the real CuCl, CuBr and CuI unstable, and halides with less Cu too stable.", "r²SCAN+rVV10 puts Cu's and Ag's filled d levels too high, so such a compound's gap is typically 0.6 to 1.1 eV too narrow, and can close."], "structure": {"cell": {"a": 3.779, "b": 8.018, "c": 10.191, "alpha": 96.66, "beta": 92.84, "gamma": 95.11}, "sites": [["Cu", "2i", 0.0455, 0.429, 0.3782], ["Cu", "2i", 0.3607, 0.8982, 0.6091], ["C", "2i", 0.0073, 0.2432, 0.9082], ["C", "2i", 0.0787, 0.6284, 0.1634], ["C", "2i", 0.1319, 0.2346, 0.6496], ["C", "2i", 0.1678, 0.112, 0.8422], ["N", "2i", 0.0144, 0.6308, 0.292], ["N", "2i", 0.2286, 0.1059, 0.7134], ["H", "2i", 0.0457, 0.7537, -0.0119], ["H", "2i", 0.2027, 0.5195, 0.1206], ["H", "2i", 0.2517, 0.007, 0.8903], ["S", "2i", 0.1914, 0.2217, 0.481], ["Cl", "2i", 0.4637, 0.7237, 0.7907]], "relaxed_in": "r²SCAN+rVV10", "starting_structure": "a measured one from the Crystallography Open Database"}, "values": {"mean_charges_e": {"Cu": 0.61, "C": 0.49, "N": -1.3, "H": 0.13, "S": -0.26, "Cl": -0.7}, "charges_of_unlike_sites_e": {"C1": 0.0, "C2": 0.5, "C3": 0.94, "C4": 0.52}, "mean_basin_volumes_Å3": {"Cu": 13.6, "C": 9.3, "N": 12.1, "H": 5.7, "S": 18.5, "Cl": 28.4}}, "ground_state": {"method": "r²SCAN+rVV10", "program": "our DFT code", "energy_above_hull_meV_per_atom": 231, "magnetic_order": "none"}, "run_times": {"this_property": ["Our DFT code, r²SCAN+rVV10 single point with Bader charges (26 atoms, 144 k-points): 27 s on 16 vCPUs (AMD EPYC)."]}}